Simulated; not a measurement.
{"formula": "C7H9FO3", "space_group": "P2_12_12_1", "property": "electric field gradients and quadrupole couplings", "method": {"name": "r²SCAN+rVV10", "program": "dft", "known_error": "In our tests on 74 crystals, 83 quadrupole couplings of various elements lay typically 10% from the measured ones, and within 25% four times in five, though small ones can be far off."}, "notes": ["The gradients are for atoms at rest. Vzz is the tensor's principal value of largest size. A coupling is the size of eQVzz/h, for the isotope's tabulated quadrupole moment Q (Stone, IAEA, INDC(NDS)-0833, 2021). A site's number counts its element's sites in the structure's order.", "Our tests had no ²H. Where water or a CH₃, NH₃ or NH₄ group turns, a measured coupling is an average, and can be far smaller.", "The remaining notes are on the crystal's structure and ground state.", "In a crystal of molecules, the gap in r²SCAN+rVV10 was typically 35 to 45% narrower than by G₀W₀ in our tests."], "caution": "Some of these results are doubtful; see the notes after them.", "structure": {"cell": {"a": 4.435, "b": 10.518, "c": 15.406}, "sites": [["C", "4a", 0.1003, 0.1186, 0.4105], ["C", "4a", 0.1008, 0.1338, 0.2504], ["C", "4a", 0.174, 0.2054, 0.3333], ["C", "4a", 0.1726, 0.0563, 0.824], ["C", "4a", 0.2087, 0.9849, 0.7447], ["C", "4a", 0.1837, 0.0791, 0.9841], ["C", "4a", 0.2534, 0.9915, 0.4027], ["H", "4a", -0.0055, 0.6705, 0.8331], ["H", "4a", 0.0106, 0.2321, 0.5075], ["H", "4a", 0.0343, 0.291, 0.3375], ["H", "4a", 0.017, 0.028, 0.0232], ["H", "4a", 0.1173, 0.9173, 0.5259], ["H", "4a", 0.1379, 0.6068, 0.2495], ["H", "4a", 0.0666, 0.149, 0.8187], ["H", "4a", 0.1446, 0.6014, 0.0901], ["H", "4a", 0.1017, 0.1748, 0.9707], ["O", "4a", 0.0172, 0.7637, 0.8349], ["O", "4a", 0.0925, 0.0164, 0.6752], ["O", "4a", 0.182, 0.1783, 0.4895], ["F", "4a", 0.1501, 0.2104, 0.1784]], "relaxed_in": "r²SCAN+rVV10", "starting_structure": "a measured one from the Crystallography Open Database"}, "values": {"sites": {"C1": {"Vzz_1e21_V_per_m2": 3.23, "asymmetry": 0.26}, "C2": {"Vzz_1e21_V_per_m2": 5.27, "asymmetry": 0.09}, "C3": {"Vzz_1e21_V_per_m2": 2.9, "asymmetry": 0.35}, "C4": {"Vzz_1e21_V_per_m2": 1.85, "asymmetry": 0.55}, "C5": {"Vzz_1e21_V_per_m2": 4.96, "asymmetry": 0.29}, "C6": {"Vzz_1e21_V_per_m2": 0.87, "asymmetry": 0.74}, "C7": {"Vzz_1e21_V_per_m2": 4.73, "asymmetry": 0.29}, "H1": {"Vzz_1e21_V_per_m2": 3.08, "asymmetry": 0.18, "isotope": "2H", "quadrupole_coupling_size_MHz": 0.213, "highest_NQR_line_MHz": 0.169}, "H2": {"Vzz_1e21_V_per_m2": 3.09, "asymmetry": 0.18, "isotope": "2H", "quadrupole_coupling_size_MHz": 0.214, "highest_NQR_line_MHz": 0.17}, "H3": {"Vzz_1e21_V_per_m2": 2.63, "asymmetry": 0.05, "isotope": "2H", "quadrupole_coupling_size_MHz": 0.182, "highest_NQR_line_MHz": 0.138}, "H4": {"Vzz_1e21_V_per_m2": 2.78, "asymmetry": 0.03, "isotope": "2H", "quadrupole_coupling_size_MHz": 0.192, "highest_NQR_line_MHz": 0.146}, "H5": {"Vzz_1e21_V_per_m2": 2.76, "asymmetry": 0.05, "isotope": "2H", "quadrupole_coupling_size_MHz": 0.191, "highest_NQR_line_MHz": 0.145}, "H6": {"Vzz_1e21_V_per_m2": 2.59, "asymmetry": 0.11, "isotope": "2H", "quadrupole_coupling_size_MHz": 0.179, "highest_NQR_line_MHz": 0.139}, "H7": {"Vzz_1e21_V_per_m2": 2.78, "asymmetry": 0.09, "isotope": "2H", "quadrupole_coupling_size_MHz": 0.192, "highest_NQR_line_MHz": 0.148}, "H8": {"Vzz_1e21_V_per_m2": 2.53, "asymmetry": 0.08, "isotope": "2H", "quadrupole_coupling_size_MHz": 0.175, "highest_NQR_line_MHz": 0.135}, "H9": {"Vzz_1e21_V_per_m2": 2.82, "asymmetry": 0.03, "isotope": "2H", "quadrupole_coupling_size_MHz": 0.195, "highest_NQR_line_MHz": 0.148}, "O1": {"Vzz_1e21_V_per_m2": 16.1, "asymmetry": 0.92, "Vzz_axis": "at 50° to the line to its nearest atom, an H", "isotope": "17O", "quadrupole_coupling_size_MHz": 9.98, "highest_NQR_line_MHz": 2.68}, "O2": {"Vzz_1e21_V_per_m2": -16.6, "asymmetry": 0.08, "Vzz_axis": "at 86° to its shortest bond (to C)", "isotope": "17O", "quadrupole_coupling_size_MHz": 10.3, "highest_NQR_line_MHz": 3.07}, "O3": {"Vzz_1e21_V_per_m2": 15.7, "asymmetry": 0.98, "isotope": "17O", "quadrupole_coupling_size_MHz": 9.73, "highest_NQR_line_MHz": 2.58}, "F": {"Vzz_1e21_V_per_m2": 28.7, "asymmetry": 0.02}}}, "ground_state": {"method": "r²SCAN+rVV10", "program": "dft", "energy_above_hull_meV_per_atom": 240, "magnetic_order": "none"}, "notes_on_the_results": {"notes": ["By Löwdin's projections, O1's p orbital along the axis of Vzz holds 1.33 electrons, and the two across it 1.80 each on average; O2's p orbital along the axis of Vzz holds 1.83 electrons, and the two across it 1.45 each on average; O3's p orbital along the axis of Vzz holds 1.33 electrons, and the two across it 1.78 each on average. These counts move charge from anions to cations, so they compare only between sites with like neighbours, and to about 0.03 electron. In our tests such counts followed large changes of a gradient, but not always those of about 10%.", "Where the asymmetry is near 1, Vzz's sign and axis say little.", "The remaining notes are on the crystal's structure and ground state.", "Its volume ends 8% smaller than in the measured structure from which it began. The calculation leaves out thermal and zero-point expansion."]}, "run_times": {"this_property": ["r²SCAN+rVV10 single point with electric field gradients (80 atoms, 60 k-points): 32 s on 16 vCPUs (Intel Xeon).", "r²SCAN+rVV10 single point (80 atoms, 60 k-points): 59 s on 16 vCPUs (Intel Xeon).", "Together these used 24 vCPU-minutes."]}}